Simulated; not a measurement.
{"material": "amorphous SiO₂/largely crystalline HfO₂ with an oxide layer of 50% Ag and 50% Ge", "family": "dipole layers between amorphous silica and largely crystalline hafnia", "design": {"dopant": "Ag", "codopant": "Ge", "share": 50}, "added_cations_1e14_per_cm2": {"Ag": 3.63, "Ge": 3.63}, "method": "Learned potentials made this structure. NEP89 quenched the two films, and PET-MAD relaxed them, and then, with every mass set to 25 u, melted the middle of the stack at 5000 K, held it at 3200 K for 4.5 ps, cooled it to 1400 K in 9 ps and then to 100 K, and relaxed it. r²SCAN at 500 eV (PAW, Γ point, dipole correction) then relaxed it for up to 12 steps, towards 0.12 eV/Å. Atoms tagged 0 stayed where the potentials put them, and those tagged 2 moved as one body. The undoped stacks' and crystalline oxides' values were calculated beforehand in the DFT code, with the same PAW files. A threshold shift is the vacuum step of a blank, which is the same stack with a layer of HfO₂, less this stack's.", "check_against_measurements": "This method missed its check: for six elements, differences between mean shifts were 0.32 V off, where 0.25 was allowed and predicting no change gives 0.44. That supports a large change's direction, and not its size. The other quantities are unchecked. No measured shift was compared for Ag. No measured shift was compared for Ge.", "limits": "There is no silicon channel, gate metal or fixed charge, and the layer was put at the interface by hand. The potentials have no explicit long-range electrostatics. PET-MAD's energies favour large dipoles more than r²SCAN's do, so it probably exaggerates differences between layers. The slab's free faces can set its gap. The melt's height is fixed by an assumed volume for each oxide, which the added thickness mostly repeats.", "note": "This is one small glass. Its step scatters from glass to glass by 0.6 to 1.2 V, depending on the layer, so only the mean of many is a prediction. A state's shares are as the DFT code divides it among the atoms, and another division would give other shares.", "zero_of_the_shifts": "The blank only adds HfO₂ to HfO₂, which should shift nothing, yet its vacuum step lies 0.26 ± 0.05 V from that of the stack with no layer, for an unknown cause. So the zero of these shifts is unsure by about that much, and those from the blank were mostly more negative than the measured ones.", "threshold_shift_of_all_cells_V": {"mean": -0.768, "standard_error": 0.079, "cells": 123, "mean_from_the_stack_with_no_layer": -0.512}, "r2SCAN": {"vacuum_step_hafnia_less_silica_eV": 0.385, "slab_gap_eV": 2.346, "highest_filled_state_shares": {"O": 0.44, "Si": 0.01, "Hf": 0.02, "Ge": 0.0, "Ag": 0.53}, "lowest_empty_state_shares": {"O": 0.45, "Si": 0.07, "Hf": 0.0, "Ge": 0.01, "Ag": 0.47}, "threshold_shift_V": -1.661, "largest_force_left_eV_per_angstrom": 0.864, "dopants": {"Ag": {"effective_coordination_number": 2.9, "oxygen_bond_angstrom": 2.286, "share_of_its_oxygens_on_Si": 0.7, "share_of_its_oxygens_on_Hf": 0.4}, "Ge": {"effective_coordination_number": 4.4, "oxygen_bond_angstrom": 1.789, "share_of_its_oxygens_on_Si": 0.65, "share_of_its_oxygens_on_Hf": 0.29}}, "Si_O_Si_bridges": 40, "oxygens_on_one_Si": 16, "O_O_bonds": 0}, "structure_from_the_learned_potentials": {"cell_angstrom": [10.5, 10.5, 29.0], "elements": "O O O O O O Si O Si Si Si O O O O O Si Si Si O O O O O O Si Si Si O O O Si O O O O Si O O O O Si O O O O Si Si O O Si Si O O Si O O O O O Si Si Si Si O O O Si O O O Si O O Hf O O Hf Hf Hf O O O Hf O O O O Hf O O O Hf O O Hf O O O O Hf O Hf O O Hf O O O O O O Hf Hf Hf O Hf Hf O O O Hf Hf O Hf O O O Hf O Hf O O O O O O O O Hf Hf O O Hf Ge O O O O O Ag Ag Ag O O O Ge Ag Ge Ge O O", "tags": "010001100100101110101101100111011110100001101111011100001100000110101010222211121121122122122121222111221222211122111111122211121211212121222211111111111111111111", "positions_angstrom": [[2.609, 7.785, 8.438], [2.626, 10.486, 15.326], [5.663, 5.964, 8.655], [4.306, 8.141, 6.489], [8.296, 1.01, 6.326], [9.229, 5.713, 11.382], [0.111, 1.094, 12.69], [8.242, 5.737, 7.65], [5.286, 4.387, 8.588], [0.309, 5.51, 11.128], [10.488, 8.053, 6.603], [6.395, 3.799, 7.579], [2.724, 3.541, 10.249], [2.153, 3.563, 5.87], [5.306, 3.749, 10.05], [1.132, 9.516, 9.819], [7.362, 6.797, 14.172], [8.825, 5.439, 6.163], [1.247, 7.968, 9.305], [3.838, 4.085, 7.926], [4.131, 1.474, 9.454], [7.976, 5.38, 14.601], [0.274, 1.742, 6.159], [4.65, 2.115, 11.907], [6.264, 0.475, 13.39], [6.728, 1.001, 6.656], [0.624, 3.317, 6.404], [5.602, 0.563, 14.889], [7.688, 7.115, 9.911], [1.636, 0.812, 13.11], [6.477, 1.127, 8.284], [5.381, 0.468, 9.311], [5.968, 7.057, 14.963], [6.08, 0.247, 10.746], [0.887, 4.196, 17.729], [6.797, 8.0, 7.674], [1.327, 3.272, 9.406], [1.538, 8.068, 6.086], [9.853, 0.628, 8.354], [2.889, 5.972, 6.414], [6.051, 10.086, 6.232], [5.22, 8.073, 15.988], [1.408, 1.663, 9.321], [4.785, 4.361, 5.51], [2.998, 4.952, 16.525], [9.276, 8.264, 11.831], [4.109, 2.72, 10.508], [0.399, 0.454, 9.651], [9.567, 6.902, 5.866], [0.282, 4.083, 10.337], [6.112, 1.315, 12.019], [8.283, 7.028, 11.407], [9.976, 4.324, 5.834], [4.895, 9.647, 8.554], [7.15, 6.618, 8.467], [6.222, 2.207, 5.672], [5.933, 7.855, 17.448], [1.044, 6.773, 10.386], [7.487, 4.775, 5.4], [0.604, 3.731, 7.958], [3.409, 4.463, 6.392], [5.507, 8.925, 7.236], [6.265, 3.812, 5.959], [1.707, 4.007, 16.309], [5.25, 9.526, 15.309], [0.049, 7.833, 8.255], [7.134, 6.833, 12.529], [2.859, 7.511, 6.854], [1.043, 5.307, 12.537], [9.984, 9.557, 6.254], [7.351, 2.301, 11.801], [9.77, 0.587, 6.747], [8.567, 3.649, 21.586], [1.574, 8.9, 21.592], [6.817, 10.314, 22.071], [3.317, 1.254, 23.6], [6.779, 4.835, 19.903], [3.363, 0.848, 18.413], [1.505, 3.255, 19.551], [5.069, 2.401, 23.174], [2.581, 3.174, 13.508], [10.443, 7.505, 19.702], [3.323, 8.945, 23.551], [10.139, 0.788, 18.209], [1.509, 1.626, 18.262], [1.57, 6.178, 21.783], [6.82, 6.505, 23.595], [6.869, 7.52, 19.784], [6.819, 5.064, 22.07], [1.57, 3.65, 21.588], [5.012, 5.385, 18.042], [5.072, 3.647, 21.587], [3.318, 10.313, 22.074], [5.056, 10.195, 18.024], [8.569, 8.898, 21.589], [6.929, 6.166, 18.315], [10.32, 6.504, 23.597], [5.068, 0.926, 21.785], [6.819, 1.255, 23.596], [8.342, 8.105, 14.465], [10.271, 6.003, 18.334], [8.502, 4.809, 17.96], [8.568, 2.402, 23.171], [3.32, 3.696, 23.545], [3.138, 4.71, 19.82], [1.571, 7.649, 23.175], [1.57, 0.928, 21.784], [10.318, 1.256, 23.598], [3.321, 6.503, 23.596], [10.318, 4.822, 19.951], [3.658, 7.612, 16.3], [8.697, 7.276, 17.93], [10.319, 10.315, 22.073], [3.32, 5.064, 22.069], [8.635, 8.692, 19.463], [10.362, 10.013, 19.81], [4.896, 3.629, 19.414], [1.576, 9.079, 15.98], [6.757, 2.354, 19.604], [8.576, 2.098, 17.769], [3.385, 9.941, 19.993], [5.07, 7.65, 23.171], [1.569, 2.401, 23.173], [10.318, 8.946, 23.549], [5.221, 8.77, 19.435], [3.324, 2.223, 19.89], [6.654, 1.106, 16.01], [8.569, 0.925, 21.783], [1.771, 8.448, 19.473], [5.068, 8.898, 21.586], [6.713, 0.96, 18.142], [6.785, 10.096, 19.946], [5.07, 6.176, 21.781], [8.358, 10.092, 18.064], [6.817, 8.947, 23.546], [10.168, 2.275, 19.783], [6.819, 3.698, 23.547], [10.274, 2.662, 13.096], [10.316, 3.697, 23.544], [10.319, 5.065, 22.07], [8.57, 7.65, 23.174], [8.57, 6.177, 21.783], [0.056, 10.214, 16.509], [8.503, 3.393, 19.465], [2.67, 1.599, 14.47], [0.658, 4.518, 15.151], [2.062, 2.471, 15.954], [3.591, 7.431, 19.126], [2.102, 9.593, 17.922], [10.244, 0.861, 11.079], [8.299, 2.325, 9.816], [8.533, 10.489, 15.562], [7.73, 3.858, 13.152], [0.642, 8.303, 14.323], [9.605, 0.017, 13.425], [4.421, 1.63, 14.703], [3.395, 6.306, 17.625], [8.073, 3.48, 15.909], [9.693, 8.734, 13.498], [1.014, 3.889, 13.543], [1.557, 6.935, 17.763], [4.875, 2.226, 17.922]]}, "structure_after_r2SCAN": {"cell_angstrom": [10.5, 10.5, 29.0], "elements": "O O O O O O Si O Si Si Si O O O O O Si Si Si O O O O O O Si Si Si O O O Si O O O O Si O O O O Si O O O O Si Si O O Si Si O O Si O O O O O Si Si Si Si O O O Si O O O Si O O Hf O O Hf Hf Hf O O O Hf O O O O Hf O O O Hf O O Hf O O O O Hf O Hf O O Hf O O O O O O Hf Hf Hf O Hf Hf O O O Hf Hf O Hf O O O Hf O Hf O O O O O O O O Hf Hf O O Hf Ge O O O O O Ag Ag Ag O O O Ge Ag Ge Ge O O", "tags": "010001100100101110101101100111011110100001101111011100001100000110101010222211121121122122122121222111221222211122111111122211121211212121222211111111111111111111", "positions_angstrom": [[2.609, 7.785, 8.438], [2.225, 10.962, 16.026], [5.663, 5.964, 8.655], [4.306, 8.141, 6.489], [8.296, 1.01, 6.326], [9.079, 5.828, 11.489], [-0.333, 1.04, 12.78], [8.242, 5.737, 7.65], [5.286, 4.387, 8.588], [0.153, 5.658, 11.166], [10.488, 8.053, 6.603], [6.395, 3.799, 7.579], [2.646, 3.652, 10.184], [2.153, 3.563, 5.87], [5.258, 3.732, 10.041], [1.164, 9.574, 9.765], [6.632, 6.9, 14.086], [8.825, 5.439, 6.163], [1.241, 8.009, 9.308], [3.838, 4.085, 7.926], [4.052, 1.529, 9.312], [7.348, 5.573, 14.625], [0.274, 1.742, 6.159], [4.354, 2.098, 11.82], [5.787, 0.342, 13.35], [6.728, 1.001, 6.656], [0.624, 3.317, 6.404], [4.967, 0.427, 14.776], [7.631, 7.118, 9.899], [0.945, 0.632, 13.739], [6.477, 1.127, 8.284], [5.312, 0.514, 9.266], [5.146, 7.053, 14.725], [5.94, 0.322, 10.729], [0.018, 4.292, 17.606], [6.797, 8.0, 7.674], [1.204, 3.372, 9.458], [1.538, 8.068, 6.086], [9.853, 0.628, 8.354], [2.889, 5.972, 6.414], [6.051, 10.086, 6.232], [4.393, 8.04, 15.817], [1.242, 1.762, 9.544], [4.785, 4.361, 5.51], [2.098, 5.257, 16.31], [8.786, 8.364, 11.917], [3.984, 2.755, 10.406], [0.326, 0.458, 9.701], [9.567, 6.902, 5.866], [0.164, 4.279, 10.288], [5.786, 1.299, 12.063], [7.988, 7.034, 11.464], [9.976, 4.324, 5.834], [4.895, 9.647, 8.554], [7.15, 6.618, 8.467], [6.222, 2.207, 5.672], [5.156, 7.875, 17.245], [0.95, 6.909, 10.462], [7.487, 4.775, 5.4], [0.604, 3.731, 7.958], [3.409, 4.463, 6.392], [5.507, 8.925, 7.236], [6.265, 3.812, 5.959], [0.918, 4.201, 16.254], [4.386, 9.462, 15.063], [0.049, 7.833, 8.255], [6.699, 6.782, 12.411], [2.859, 7.511, 6.854], [0.874, 5.338, 12.557], [9.984, 9.557, 6.254], [7.022, 2.318, 12.033], [9.77, 0.587, 6.747], [7.663, 3.707, 21.487], [0.67, 8.958, 21.494], [5.913, 10.372, 21.973], [2.413, 1.312, 23.501], [5.889, 4.895, 19.809], [2.517, 0.919, 18.122], [0.667, 3.321, 19.455], [4.165, 2.459, 23.075], [2.05, 3.058, 13.446], [9.524, 7.587, 19.677], [2.419, 9.003, 23.452], [9.285, 0.887, 18.182], [0.634, 1.712, 18.169], [0.666, 6.236, 21.685], [5.916, 6.562, 23.497], [5.957, 7.596, 19.678], [5.915, 5.122, 21.971], [0.666, 3.708, 21.49], [4.115, 5.45, 17.949], [4.168, 3.705, 21.488], [2.414, 10.371, 21.976], [4.208, 10.226, 17.92], [7.665, 8.956, 21.491], [6.046, 6.25, 18.225], [9.417, 6.562, 23.499], [4.164, 0.984, 21.687], [5.916, 1.313, 23.497], [7.451, 8.306, 14.408], [9.398, 6.105, 18.316], [7.63, 4.898, 17.91], [7.664, 2.459, 23.072], [2.416, 3.754, 23.446], [2.258, 4.772, 19.742], [0.667, 7.707, 23.077], [0.666, 0.986, 21.686], [9.415, 1.314, 23.499], [2.417, 6.56, 23.497], [9.436, 4.871, 19.869], [2.836, 7.719, 16.22], [7.832, 7.354, 17.869], [9.415, 10.373, 21.975], [2.416, 5.122, 21.971], [7.743, 8.784, 19.371], [9.448, 10.094, 19.781], [4.037, 3.67, 19.295], [0.695, 9.674, 15.833], [5.882, 2.405, 19.516], [7.714, 2.192, 17.686], [2.442, 10.01, 19.822], [4.166, 7.708, 23.073], [0.665, 2.459, 23.075], [9.414, 9.004, 23.45], [4.323, 8.863, 19.363], [2.485, 2.304, 19.665], [5.923, 0.908, 15.966], [7.665, 0.983, 21.684], [0.881, 8.467, 19.425], [4.164, 8.956, 21.488], [5.88, 0.979, 18.064], [5.942, 10.165, 19.826], [4.166, 6.234, 21.682], [7.588, 10.158, 17.937], [5.913, 9.005, 23.447], [9.288, 2.342, 19.682], [5.915, 3.756, 23.449], [9.896, 2.655, 12.825], [9.412, 3.755, 23.446], [9.415, 5.123, 21.972], [7.666, 7.708, 23.076], [7.666, 6.235, 21.685], [-0.753, 10.852, 16.143], [7.604, 3.465, 19.392], [2.196, 1.754, 14.696], [-0.121, 4.422, 14.976], [1.575, 2.762, 16.024], [2.781, 7.543, 19.046], [0.862, 9.595, 17.821], [10.115, 0.654, 11.147], [8.177, 2.157, 10.182], [7.927, 11.799, 15.114], [7.15, 3.92, 13.344], [-0.195, 8.433, 14.448], [8.903, 0.156, 13.318], [3.9, 1.574, 14.415], [2.556, 6.45, 17.545], [8.024, 3.861, 15.951], [8.887, 8.888, 13.599], [0.549, 3.884, 13.443], [0.757, 6.865, 17.934], [4.081, 2.274, 17.766]]}, "run_times": ["melt and quench of 2 cells with the learned potential PET-MAD, 64 runs (162 atoms): 2,078 to 6,622 s each on 4 vCPUs (AMD EPYC, Intel Xeon).", "r²SCAN relaxation, 127 runs (162 atoms): 109 to 910 s each on 16 vCPUs (AMD EPYC, Intel Xeon).", "HSE06 single point, 3 runs (162 atoms): 580 to 706 s each on 16 vCPUs (AMD EPYC)."]}